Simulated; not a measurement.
{"series": "A free film of monoclinic (P2₁/c) HfO2 with (-111) faces, 6 layers of cations thick, in a 2×1 cell, at its crystal's own lattice, bare, doped with 1 × (a dopant's neutral group) in the cell", "what_changes": "the dopant", "about": "These values are gathered from the members' own records, and the series may have further members that aren't given here. A pair of members is compared in the methods that have both. The methods disagree on it if two put it in opposite orders, each by more than any stated margin, and it's otherwise too close to tell if one is within that margin. Signs are counted likewise. A percentage is null where the mean size is within the margin. Agreement between methods doesn't show that they're right.", "quantities": [{"quantity": "the segregation energy from the middle to the top layer, in eV for each atom of the first-named dopant", "methods_and_checks": ["Single points, in VASP unless another code is named, on r²SCAN+rVV10 structures that the learned potential PET-MAD searched, at 0 K with static nuclei. One-shot HSE06 is HSE06's energy and levels on r²SCAN+rVV10's orbitals, without self-consistency. Each member is in the lowest form that was found to keep its phase and its dopants' depth, and their sites in those needn't be alike. r²SCAN+rVV10's segregation energies, against 4 estimated from annealed surfaces (Y in ZrO2 and Al2O3, Ca in MgO and Mg in Al2O3): 143% off on average (our mark is 50%), and 3 are too large in size; 4 of 4 have the right sign. This missed our marks. Their trends across dopants, and the solution energies, are unchecked. A search with twice the effort, from another seed, found a lower form, by over 0.05 eV a cell, in 3 of 35 of the dopants' depths that keep their phase. The largest gain was 1.05 eV a cell, or 70% of their mean solution energy."], "members": [{"member": "2 Al for Hf and 1 O vacancy", "r²SCAN+rVV10": -1.045, "r²SCAN": -0.92, "PBEsol": -0.872, "LDA": -0.97, "one-shot HSE06": -0.829}, {"member": "2 La for Hf and 1 O vacancy", "r²SCAN+rVV10": -1.984, "r²SCAN": -1.955, "PBEsol": -1.811, "LDA": -1.867, "one-shot HSE06": -1.913}, {"member": "2 Y for Hf and 1 O vacancy", "note": "Its record lists doubts. With the dopants in the second layer, the O vacancy has ended at or partly at the top face, so the values there include its own segregation.", "r²SCAN+rVV10": -1.35, "r²SCAN": -1.267, "PBEsol": -1.187, "LDA": -1.263, "one-shot HSE06": -1.192}, {"member": "1 Si for Hf", "r²SCAN+rVV10": -1.294, "r²SCAN": -1.262, "PBEsol": -1.185, "LDA": -1.234, "one-shot HSE06": -1.345}], "agreement": {"margin": 0.03, "all methods": {"on_each_member's_sign": {"agree": 4, "disagree": 0}, "on_each_pair's_order": {"agree": 5, "disagree": 1}}, "r²SCAN against r²SCAN+rVV10": {"on_each_member's_sign": {"agree": 4, "disagree": 0}, "on_each_pair's_order": {"agree": 5, "disagree": 0, "too_close_to_tell": 1}, "mean_difference": 0.0673, "mean_absolute_difference_as_percent_of_the_mean_size": 4.7, "mean_absolute_difference_in_changes_between_members_as_percent_of_their_mean_size": 11.8}, "PBEsol against r²SCAN+rVV10": {"on_each_member's_sign": {"agree": 4, "disagree": 0}, "on_each_pair's_order": {"agree": 5, "disagree": 0, "too_close_to_tell": 1}, "mean_difference": 0.154, "mean_absolute_difference_as_percent_of_the_mean_size": 10.9, "mean_absolute_difference_in_changes_between_members_as_percent_of_their_mean_size": 7.0}, "LDA against r²SCAN+rVV10": {"on_each_member's_sign": {"agree": 4, "disagree": 0}, "on_each_pair's_order": {"agree": 5, "disagree": 0, "too_close_to_tell": 1}, "mean_difference": 0.0848, "mean_absolute_difference_as_percent_of_the_mean_size": 6.0, "mean_absolute_difference_in_changes_between_members_as_percent_of_their_mean_size": 6.4}, "one-shot HSE06 against r²SCAN+rVV10": {"on_each_member's_sign": {"agree": 4, "disagree": 0}, "on_each_pair's_order": {"agree": 5, "disagree": 1}, "mean_difference": 0.0985, "mean_absolute_difference_as_percent_of_the_mean_size": 8.7, "mean_absolute_difference_in_changes_between_members_as_percent_of_their_mean_size": 30.9}}}, {"quantity": "the segregation energy from the middle to the second layer, in eV for each atom of the first-named dopant", "methods_and_checks": ["Single points, in VASP unless another code is named, on r²SCAN+rVV10 structures that the learned potential PET-MAD searched, at 0 K with static nuclei. One-shot HSE06 is HSE06's energy and levels on r²SCAN+rVV10's orbitals, without self-consistency. Each member is in the lowest form that was found to keep its phase and its dopants' depth, and their sites in those needn't be alike. r²SCAN+rVV10's segregation energies, against 4 estimated from annealed surfaces (Y in ZrO2 and Al2O3, Ca in MgO and Mg in Al2O3): 143% off on average (our mark is 50%), and 3 are too large in size; 4 of 4 have the right sign. This missed our marks. Their trends across dopants, and the solution energies, are unchecked. A search with twice the effort, from another seed, found a lower form, by over 0.05 eV a cell, in 3 of 35 of the dopants' depths that keep their phase. The largest gain was 1.05 eV a cell, or 70% of their mean solution energy."], "members": [{"member": "2 Al for Hf and 1 O vacancy", "r²SCAN+rVV10": -0.211, "r²SCAN": -0.179, "PBEsol": -0.195, "LDA": -0.256, "one-shot HSE06": -0.176}, {"member": "2 La for Hf and 1 O vacancy", "r²SCAN+rVV10": -0.131, "r²SCAN": -0.144, "PBEsol": -0.175, "LDA": -0.213, "one-shot HSE06": -0.175}, {"member": "2 Y for Hf and 1 O vacancy", "note": "Its record lists doubts. With the dopants in the second layer, the O vacancy has ended at or partly at the top face, so the values there include its own segregation.", "r²SCAN+rVV10": -0.313, "r²SCAN": -0.259, "PBEsol": -0.251, "LDA": -0.304, "one-shot HSE06": -0.242}, {"member": "1 Si for Hf", "r²SCAN+rVV10": -0.155, "r²SCAN": -0.068, "PBEsol": -0.206, "LDA": -0.323, "one-shot HSE06": -0.022}], "agreement": {"margin": 0.03, "all methods": {"on_each_member's_sign": {"agree": 3, "disagree": 0, "too_close_to_tell": 1}, "on_each_pair's_order": {"agree": 2, "disagree": 2, "too_close_to_tell": 2}}, "r²SCAN against r²SCAN+rVV10": {"on_each_member's_sign": {"agree": 4, "disagree": 0}, "on_each_pair's_order": {"agree": 5, "disagree": 0, "too_close_to_tell": 1}, "mean_difference": 0.04, "mean_absolute_difference_as_percent_of_the_mean_size": 23.0, "mean_absolute_difference_in_changes_between_members_as_percent_of_their_mean_size": 53.5}, "PBEsol against r²SCAN+rVV10": {"on_each_member's_sign": {"agree": 4, "disagree": 0}, "on_each_pair's_order": {"agree": 3, "disagree": 0, "too_close_to_tell": 3}, "mean_difference": -0.00425, "mean_absolute_difference_as_percent_of_the_mean_size": 21.4, "mean_absolute_difference_in_changes_between_members_as_percent_of_their_mean_size": 66.3}, "LDA against r²SCAN+rVV10": {"on_each_member's_sign": {"agree": 4, "disagree": 0}, "on_each_pair's_order": {"agree": 3, "disagree": 1, "too_close_to_tell": 2}, "mean_difference": -0.0715, "mean_absolute_difference_as_percent_of_the_mean_size": 37.5, "mean_absolute_difference_in_changes_between_members_as_percent_of_their_mean_size": 94.4}, "one-shot HSE06 against r²SCAN+rVV10": {"on_each_member's_sign": {"agree": 3, "disagree": 0, "too_close_to_tell": 1}, "on_each_pair's_order": {"agree": 4, "disagree": 0, "too_close_to_tell": 2}, "mean_difference": 0.0488, "mean_absolute_difference_as_percent_of_the_mean_size": 34.9, "mean_absolute_difference_in_changes_between_members_as_percent_of_their_mean_size": 94.2}}}, {"quantity": "the segregation energy from the second to the top layer, in eV for each atom of the first-named dopant", "methods_and_checks": ["Single points, in VASP unless another code is named, on r²SCAN+rVV10 structures that the learned potential PET-MAD searched, at 0 K with static nuclei. One-shot HSE06 is HSE06's energy and levels on r²SCAN+rVV10's orbitals, without self-consistency. Each member is in the lowest form that was found to keep its phase and its dopants' depth, and their sites in those needn't be alike. r²SCAN+rVV10's segregation energies, against 4 estimated from annealed surfaces (Y in ZrO2 and Al2O3, Ca in MgO and Mg in Al2O3): 143% off on average (our mark is 50%), and 3 are too large in size; 4 of 4 have the right sign. This missed our marks. Their trends across dopants, and the solution energies, are unchecked. A search with twice the effort, from another seed, found a lower form, by over 0.05 eV a cell, in 3 of 35 of the dopants' depths that keep their phase. The largest gain was 1.05 eV a cell, or 70% of their mean solution energy."], "members": [{"member": "2 Al for Hf and 1 O vacancy", "r²SCAN+rVV10": -0.834, "r²SCAN": -0.741, "PBEsol": -0.678, "LDA": -0.714, "one-shot HSE06": -0.653}, {"member": "2 La for Hf and 1 O vacancy", "r²SCAN+rVV10": -1.854, "r²SCAN": -1.811, "PBEsol": -1.636, "LDA": -1.653, "one-shot HSE06": -1.738}, {"member": "2 Y for Hf and 1 O vacancy", "note": "Its record lists doubts. With the dopants in the second layer, the O vacancy has ended at or partly at the top face, so the values there include its own segregation.", "r²SCAN+rVV10": -1.037, "r²SCAN": -1.008, "PBEsol": -0.936, "LDA": -0.959, "one-shot HSE06": -0.95}, {"member": "1 Si for Hf", "r²SCAN+rVV10": -1.139, "r²SCAN": -1.194, "PBEsol": -0.979, "LDA": -0.911, "one-shot HSE06": -1.323}], "agreement": {"margin": 0.03, "all methods": {"on_each_member's_sign": {"agree": 4, "disagree": 0}, "on_each_pair's_order": {"agree": 5, "disagree": 1}}, "r²SCAN against r²SCAN+rVV10": {"on_each_member's_sign": {"agree": 4, "disagree": 0}, "on_each_pair's_order": {"agree": 6, "disagree": 0}, "mean_difference": 0.0275, "mean_absolute_difference_as_percent_of_the_mean_size": 4.5, "mean_absolute_difference_in_changes_between_members_as_percent_of_their_mean_size": 14.5}, "PBEsol against r²SCAN+rVV10": {"on_each_member's_sign": {"agree": 4, "disagree": 0}, "on_each_pair's_order": {"agree": 6, "disagree": 0}, "mean_difference": 0.159, "mean_absolute_difference_as_percent_of_the_mean_size": 13.1, "mean_absolute_difference_in_changes_between_members_as_percent_of_their_mean_size": 11.2}, "LDA against r²SCAN+rVV10": {"on_each_member's_sign": {"agree": 4, "disagree": 0}, "on_each_pair's_order": {"agree": 5, "disagree": 1}, "mean_difference": 0.157, "mean_absolute_difference_as_percent_of_the_mean_size": 12.9, "mean_absolute_difference_in_changes_between_members_as_percent_of_their_mean_size": 16.8}, "one-shot HSE06 against r²SCAN+rVV10": {"on_each_member's_sign": {"agree": 4, "disagree": 0}, "on_each_pair's_order": {"agree": 6, "disagree": 0}, "mean_difference": 0.05, "mean_absolute_difference_as_percent_of_the_mean_size": 11.7, "mean_absolute_difference_in_changes_between_members_as_percent_of_their_mean_size": 35.5}}}, {"quantity": "the solution energy in the middle, against the dopants' and the host's own compounds, in eV for each atom of the first-named dopant", "methods_and_checks": ["Single points, in VASP unless another code is named, on r²SCAN+rVV10 structures that the learned potential PET-MAD searched, at 0 K with static nuclei. One-shot HSE06 is HSE06's energy and levels on r²SCAN+rVV10's orbitals, without self-consistency. Each member is in the lowest form that was found to keep its phase and its dopants' depth, and their sites in those needn't be alike. r²SCAN+rVV10's segregation energies, against 4 estimated from annealed surfaces (Y in ZrO2 and Al2O3, Ca in MgO and Mg in Al2O3): 143% off on average (our mark is 50%), and 3 are too large in size; 4 of 4 have the right sign. This missed our marks. Their trends across dopants, and the solution energies, are unchecked. A search with twice the effort, from another seed, found a lower form, by over 0.05 eV a cell, in 3 of 35 of the dopants' depths that keep their phase. The largest gain was 1.05 eV a cell, or 70% of their mean solution energy."], "members": [{"member": "2 Al for Hf and 1 O vacancy", "r²SCAN+rVV10": 1.709, "r²SCAN": 1.599, "PBEsol": 1.529, "LDA": 1.737, "one-shot HSE06": 1.542}, {"member": "2 La for Hf and 1 O vacancy", "r²SCAN+rVV10": 1.243, "r²SCAN": 1.249, "PBEsol": 1.098, "LDA": 1.017, "one-shot HSE06": 1.177}, {"member": "2 Y for Hf and 1 O vacancy", "note": "Its record lists doubts. With the dopants in the second layer, the O vacancy has ended at or partly at the top face, so the values there include its own segregation.", "r²SCAN+rVV10": 0.867, "r²SCAN": 0.838, "PBEsol": 0.765, "LDA": 0.744, "one-shot HSE06": 0.773}, {"member": "1 Si for Hf", "r²SCAN+rVV10": 2.314, "r²SCAN": 2.35, "PBEsol": 2.164, "LDA": 2.119, "one-shot HSE06": 2.408}], "agreement": {"margin": 0.03, "all methods": {"on_each_member's_sign": {"agree": 4, "disagree": 0}, "on_each_pair's_order": {"agree": 6, "disagree": 0}}, "r²SCAN against r²SCAN+rVV10": {"on_each_member's_sign": {"agree": 4, "disagree": 0}, "on_each_pair's_order": {"agree": 6, "disagree": 0}, "mean_difference": -0.0243, "mean_absolute_difference_as_percent_of_the_mean_size": 3.0, "mean_absolute_difference_in_changes_between_members_as_percent_of_their_mean_size": 9.8}, "PBEsol against r²SCAN+rVV10": {"on_each_member's_sign": {"agree": 4, "disagree": 0}, "on_each_pair's_order": {"agree": 6, "disagree": 0}, "mean_difference": -0.144, "mean_absolute_difference_as_percent_of_the_mean_size": 9.4, "mean_absolute_difference_in_changes_between_members_as_percent_of_their_mean_size": 5.0}, "LDA against r²SCAN+rVV10": {"on_each_member's_sign": {"agree": 4, "disagree": 0}, "on_each_pair's_order": {"agree": 6, "disagree": 0}, "mean_difference": -0.129, "mean_absolute_difference_as_percent_of_the_mean_size": 9.3, "mean_absolute_difference_in_changes_between_members_as_percent_of_their_mean_size": 17.3}, "one-shot HSE06 against r²SCAN+rVV10": {"on_each_member's_sign": {"agree": 4, "disagree": 0}, "on_each_pair's_order": {"agree": 6, "disagree": 0}, "mean_difference": -0.0583, "mean_absolute_difference_as_percent_of_the_mean_size": 6.9, "mean_absolute_difference_in_changes_between_members_as_percent_of_their_mean_size": 16.9}}}, {"quantity": "the solution energy in the top layer, against the dopants' and the host's own compounds, in eV for each atom of the first-named dopant", "methods_and_checks": ["Single points, in VASP unless another code is named, on r²SCAN+rVV10 structures that the learned potential PET-MAD searched, at 0 K with static nuclei. One-shot HSE06 is HSE06's energy and levels on r²SCAN+rVV10's orbitals, without self-consistency. Each member is in the lowest form that was found to keep its phase and its dopants' depth, and their sites in those needn't be alike. r²SCAN+rVV10's segregation energies, against 4 estimated from annealed surfaces (Y in ZrO2 and Al2O3, Ca in MgO and Mg in Al2O3): 143% off on average (our mark is 50%), and 3 are too large in size; 4 of 4 have the right sign. This missed our marks. Their trends across dopants, and the solution energies, are unchecked. A search with twice the effort, from another seed, found a lower form, by over 0.05 eV a cell, in 3 of 35 of the dopants' depths that keep their phase. The largest gain was 1.05 eV a cell, or 70% of their mean solution energy."], "members": [{"member": "2 Al for Hf and 1 O vacancy", "r²SCAN+rVV10": 0.664, "r²SCAN": 0.679, "PBEsol": 0.657, "LDA": 0.768, "one-shot HSE06": 0.713}, {"member": "2 La for Hf and 1 O vacancy", "r²SCAN+rVV10": -0.742, "r²SCAN": -0.706, "PBEsol": -0.712, "LDA": -0.85, "one-shot HSE06": -0.736}, {"member": "2 Y for Hf and 1 O vacancy", "note": "Its record lists doubts. With the dopants in the second layer, the O vacancy has ended at or partly at the top face, so the values there include its own segregation.", "r²SCAN+rVV10": -0.483, "r²SCAN": -0.429, "PBEsol": -0.421, "LDA": -0.519, "one-shot HSE06": -0.419}, {"member": "1 Si for Hf", "r²SCAN+rVV10": 1.02, "r²SCAN": 1.088, "PBEsol": 0.979, "LDA": 0.884, "one-shot HSE06": 1.063}], "agreement": {"margin": 0.03, "all methods": {"on_each_member's_sign": {"agree": 4, "disagree": 0}, "on_each_pair's_order": {"agree": 6, "disagree": 0}}, "r²SCAN against r²SCAN+rVV10": {"on_each_member's_sign": {"agree": 4, "disagree": 0}, "on_each_pair's_order": {"agree": 6, "disagree": 0}, "mean_difference": 0.0433, "mean_absolute_difference_as_percent_of_the_mean_size": 5.9, "mean_absolute_difference_in_changes_between_members_as_percent_of_their_mean_size": 2.8}, "PBEsol against r²SCAN+rVV10": {"on_each_member's_sign": {"agree": 4, "disagree": 0}, "on_each_pair's_order": {"agree": 6, "disagree": 0}, "mean_difference": 0.011, "mean_absolute_difference_as_percent_of_the_mean_size": 4.8, "mean_absolute_difference_in_changes_between_members_as_percent_of_their_mean_size": 5.4}, "LDA against r²SCAN+rVV10": {"on_each_member's_sign": {"agree": 4, "disagree": 0}, "on_each_pair's_order": {"agree": 6, "disagree": 0}, "mean_difference": -0.044, "mean_absolute_difference_as_percent_of_the_mean_size": 13.2, "mean_absolute_difference_in_changes_between_members_as_percent_of_their_mean_size": 12.3}, "one-shot HSE06 against r²SCAN+rVV10": {"on_each_member's_sign": {"agree": 4, "disagree": 0}, "on_each_pair's_order": {"agree": 6, "disagree": 0}, "mean_difference": 0.0405, "mean_absolute_difference_as_percent_of_the_mean_size": 5.6, "mean_absolute_difference_in_changes_between_members_as_percent_of_their_mean_size": 2.8}}}, {"quantity": "the change in the top's vacuum level over the bottom's, with the dopants in the top layer, in eV", "methods_and_checks": ["Single points, in VASP unless another code is named, on r²SCAN+rVV10 structures that the learned potential PET-MAD searched, at 0 K with static nuclei. One-shot HSE06 is HSE06's energy and levels on r²SCAN+rVV10's orbitals, without self-consistency. Each member is in the lowest form that was found to keep its phase and its dopants' depth, and their sites in those needn't be alike. It hasn't been checked against measurements. A search with twice the effort, from another seed, found a lower form, by over 0.05 eV a cell, in 3 of 35 of the dopants' depths that keep their phase. The largest gain was 1.05 eV a cell, or 70% of their mean solution energy. A doped film often has several nearly tied forms, and which is lowest can change the vacuum's step by 1 eV, or as much as its whole size."], "members": [{"member": "2 Al for Hf and 1 O vacancy", "r²SCAN+rVV10": -0.46, "r²SCAN": -0.46, "PBEsol": -0.43, "LDA": -0.42}, {"member": "2 La for Hf and 1 O vacancy", "r²SCAN+rVV10": -0.85, "r²SCAN": -0.85, "PBEsol": -0.82, "LDA": -0.83}, {"member": "2 Y for Hf and 1 O vacancy", "note": "Its record lists doubts. With the dopants in the second layer, the O vacancy has ended at or partly at the top face, so the values there include its own segregation.", "r²SCAN+rVV10": -0.54, "r²SCAN": -0.54, "PBEsol": -0.52, "LDA": -0.52}, {"member": "1 Si for Hf", "r²SCAN+rVV10": 0.44, "r²SCAN": 0.45, "PBEsol": 0.42, "LDA": 0.41}], "agreement": {"margin": 0.05, "all methods": {"on_each_member's_sign": {"agree": 4, "disagree": 0}, "on_each_pair's_order": {"agree": 6, "disagree": 0}}, "r²SCAN against r²SCAN+rVV10": {"on_each_member's_sign": {"agree": 4, "disagree": 0}, "on_each_pair's_order": {"agree": 6, "disagree": 0}, "mean_difference": 0.0025, "mean_absolute_difference_as_percent_of_the_mean_size": 0.4, "mean_absolute_difference_in_changes_between_members_as_percent_of_their_mean_size": 0.8}, "PBEsol against r²SCAN+rVV10": {"on_each_member's_sign": {"agree": 4, "disagree": 0}, "on_each_pair's_order": {"agree": 6, "disagree": 0}, "mean_difference": 0.015, "mean_absolute_difference_as_percent_of_the_mean_size": 4.4, "mean_absolute_difference_in_changes_between_members_as_percent_of_their_mean_size": 4.1}, "LDA against r²SCAN+rVV10": {"on_each_member's_sign": {"agree": 4, "disagree": 0}, "on_each_pair's_order": {"agree": 6, "disagree": 0}, "mean_difference": 0.0125, "mean_absolute_difference_as_percent_of_the_mean_size": 4.8, "mean_absolute_difference_in_changes_between_members_as_percent_of_their_mean_size": 5.3}}}]}